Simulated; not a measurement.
{"subject": "Diffusion of one Ni adatom on two layers of pseudomorphic Ni on Cu(100)", "series": ["Adatoms on two layers of pseudomorphic Ni on Cu(100), in which the adatom changes", "Ni adatoms on Cu(100), with a pseudomorphic cap beneath them, in which the cap changes"], "substrate": "The cell has Cu₆₄Ni₃₂ and one adatom, in 10.08 × 10.08 Å at 90°, and is 24.4 Å high. It was cut from the fcc crystal (a = 3.564 Å in PBEsol), with close-packed rows along x, and its lowest 32 atoms are held. The added element's arrangement is a chosen model, begun on the sites that continue the metal's own stacking, and wasn't compared with others, such as mixed, clustered or misfitted ones. In PBEsol the slab's moments of over 0.3 μB are all parallel. The clean slab was relaxed in each semilocal method, also from one random shake, which found nothing lower by over 0.02 eV. No other reconstruction was tried, whatever the real face does.", "method": {"PBEsol": "Plane-wave PAW in the DFT code, with a cutoff of 420 eV (the middle of a smooth one), 3 × 3 k-points centred on Γ, Gaussian smearing of 0.15 eV extrapolated to zero, and a dipole correction. Spin is collinear, with a free moment. Each site and saddle is converged to 0.03 eV/Å on DFT's own forces, and each saddle's DFT curvature along its path is negative or nearly zero, unless a doubt says otherwise. Forces had an SCF tolerance of 1e-6 eV an atom, which is looser than the default. Each energy had the default, and the program's search for lower electronic states. In a magnetic slab that search keeps the order of the slab's moments.", "r²SCAN+rVV10": "Converged in the same way at its own lattice constant (-0.1%), with a cutoff of 510 eV. Its points began at PBEsol's, and it had no search of its own for other sites or paths.", "RPBE": "Converged in the same way at its own lattice constant (+3.1%), with a cutoff of 420 eV. Its points began at PBEsol's, and it had no search of its own for other sites or paths.", "search": "The learned potential PET-OMat-S v1.0.0, corrected to this case's 15 PBEsol points, proposed the structures. From 5 unlike places it found 1 site and traced 1 path between sites, and 2 exchanges with one surface atom, of which DFT followed the lowest if it came within about 0.6 eV of the hops. Every energy here is DFT's, but which sites a saddle joins, and the stability of each point in other directions, rest on that corrected potential.", "left_out": "The energies have no zero-point or thermal part, and no spin–orbit coupling. The cell is neutral, and the surface has no defects but those named."}, "known_errors": ["No measurement on a strained, capped, alloyed or partly covered metal was compared. Against 87 measured barriers on flat faces, mostly of metals, r²SCAN+rVV10's median error is 26% (0.08 eV), more often too high than too low, which misses our mark of 20%. Between cases that share an adatom or a substrate and differ by over 0.1 eV, it has the right order in 169 of 186 pairs, with a mean error of 47% of the mean difference. The measurements have errors too, and those of different laboratories sometimes differ severalfold. On the 67 that all three have, the median errors are 25% in r²SCAN+rVV10, 26% in PBEsol and 19% in RPBE.", "Against 26 measured adsorption energies of metal atoms, nearly all on metals, r²SCAN+rVV10's median error is 26% (0.53 eV; always guessing the measured median gives 15%), and it binds too strongly in 21. That misses our mark of 10%.", "A harder search from other starts, begun on another potential, was made for 24 random cases of this sort. It changed none of 31 barriers by over 0.03 eV, and 2 more had a value in only one of the searches. Rearranged structures are only met by chance, and it met one over 0.1 eV below the usual search's lowest in 1 of those cases. In one its lowest site was 1.6 eV (20%) higher.", "In 15 random cases on flat metals, two more layers with a finer k-mesh and more vacuum changed barriers by a mean of 0.01 eV (2% of their mean size) and at most 0.03 eV, and adsorption energies by a mean of 0.04 eV (1% or less of their mean size) and at most 0.14 eV. In 1 case the larger cell gave no barrier. In one more the two cells' lowest sites were unlike structures, 2.8 eV apart.", "In 11 random cases on flat metals, a wider cell changed barriers by a mean of 0.01 eV (3% of their mean size) and at most 0.07 eV, and adsorption energies by a mean of 0.04 eV (1% of their mean size) and at most 0.11 eV. In one more the two cells' lowest sites were unlike structures, 1.1 eV apart."], "meanings": "An adsorption energy is from the clean slab and the free atom, and is negative where the atom binds. A barrier for hopping is the highest saddle on the lowest route that was found from the adatom's lowest site to a copy of it, less that site's energy. A structure counts as rearranged, and not as a site, if an atom of the slab has left its place, or if the adatom lies over 2 Å below where it would touch the slab from above (by covalent radii). In an exchange the adatom takes a surface atom's place, and that atom becomes the adatom. Its barrier also counts from the lowest site.", "energies_eV": {"barrier for hopping, in the easiest direction": {"PBEsol": 0.819, "r²SCAN+rVV10": 0.814, "RPBE": 0.714}, "barrier for exchange with a surface atom": {"PBEsol": 0.752, "r²SCAN+rVV10": 0.871, "RPBE": 0.67}, "adsorption energy": {"PBEsol": -4.68, "r²SCAN+rVV10": -4.205, "RPBE": -3.54}}, "agreement_between_methods": ["The barrier for hopping spans 0.105 eV among these 3 methods, or 13% of their mean size.", "The adsorption energy spans 1.140 eV among these 3 methods, or 28% of their mean size.", "Of the easiest hop and exchange, the easiest hop is lower in r²SCAN+rVV10, while exchange is lower in PBEsol and RPBE.", "They agree on the sign of each energy that more than one of them gives."], "rates_per_second": {"about": "At 25, 100, 250 and 400 °C, for crossing one copy of that saddle from the site that its barrier counts from, by transition-state theory with no tunnelling or recrossing. Every method takes PBEsol's prefactors, which treat the adatom alone, on a held slab, as a quantum harmonic oscillator. The prefactors haven't been checked against measurements, and an error of 0.1 eV in a barrier changes a rate 49-fold at 25 °C and 5.6-fold at 400 °C.", "hopping, in the easiest direction": {"prefactor": "3.6e12, 3.6e12, 3.6e12, 3.6e12 (from vibrations of 4.5, 4.5 and 5.9 THz at the site, and 5.2 and 6.6 THz across the saddle)", "PBEsol": "5.1e-2, 3.1e1, 4.6e4, 2.6e6", "r²SCAN+rVV10": "6.2e-2, 3.6e1, 5.1e4, 2.9e6", "RPBE": "3.0e0, 8.1e2, 4.7e5, 1.6e7", "fastest_over_slowest": "60, 26, 10, 6.1"}, "exchange with a surface atom": {"prefactor": "3.6e12, 3.6e12, 3.6e12, 3.6e12 (assumed to be that for hopping in the easiest direction, so these rates may be tenfold off or more)", "PBEsol": "6.9e-1, 2.5e2, 2.0e5, 8.3e6", "r²SCAN+rVV10": "6.8e-3, 6.1e0, 1.4e4, 1.1e6", "RPBE": "1.7e1, 3.2e3, 1.2e6, 3.4e7", "fastest_over_slowest": "2.5e3, 5.2e2, 86, 32"}}, "routes_in_PBEsol": {"barrier for hopping, in the easiest direction": "Routes of this height span the whole plane. On the corrected potential one of them has 1 move, of 2.5 Å, and advances by (0.0, 2.5) Å.", "barrier for exchange with a surface atom": "On the corrected potential the Ni atom that is pushed out ends 3.6 Å from where the adatom was."}, "sites_and_saddles_in_PBEsol": {"lowest site": {"place": "a fourfold hollow", "nearest_neighbours_A": "3 Ni at 2.30, 1 Ni at 2.31", "height_over_the_clean_slab's_outermost_atom_A": 1.43, "most_displaced_atom_of_the_slab": "Ni, by 0.06 Å", "adatom's_Bader_charge_e": 0.01, "adatom's_Hirshfeld_moment_muB_along_the_top_layer's": 0.84, "change_in_the_work_function_eV": -0.2, "atoms_around_the_adatom_A": "Ni 0.00 0.00 0.00; Ni 1.29 1.29 -1.40; Ni 1.29 -1.30 -1.40; Ni -1.30 1.29 -1.40; Ni -1.30 -1.30 -1.40; Ni -0.01 0.00 -2.97; Ni 2.52 0.00 -3.01; Ni -0.01 2.52 -3.01; Ni -0.01 -2.53 -3.01; Ni -2.53 0.00 -3.01"}, "saddle of the hop": {"energy_over_the_lowest_site_eV": 0.819, "place": "a bridge", "nearest_neighbours_A": "2 Ni at 2.17", "height_over_the_clean_slab's_outermost_atom_A": 1.59, "most_displaced_atom_of_the_slab": "Ni, by 0.16 Å", "adatom's_Bader_charge_e": 0.07, "adatom's_Hirshfeld_moment_muB_along_the_top_layer's": 0.88, "change_in_the_work_function_eV": -0.28, "adatom's_rough_share_of_the_motion_along_the_path": 0.94, "atoms_around_the_adatom_A": "Ni 0.00 0.00 0.00; Ni 1.41 0.00 -1.65; Ni -1.41 0.00 -1.65; Ni -1.27 2.47 -1.54; Ni 1.27 -2.47 -1.54; Ni -1.27 -2.47 -1.54; Ni 1.27 2.47 -1.54; Ni 0.00 -1.26 -3.16; Ni 0.00 1.26 -3.16; Ni 3.81 0.00 -1.63; Ni -3.81 0.00 -1.63"}, "saddle of the exchange": {"energy_over_the_lowest_site_eV": 0.752, "nearest_neighbours_A": "1 Ni at 2.16, 2 Ni at 2.21, 1 Ni at 2.32, 1 Ni at 2.56", "height_over_the_clean_slab's_outermost_atom_A": 0.65, "most_displaced_atom_of_the_slab": "Ni, by 1.26 Å, with its neighbours 1 Ni at 2.16, 2 Ni at 2.21, 1 Ni at 2.32, 1 Ni at 2.56 Å", "adatom's_Bader_charge_e": -0.03, "adatom's_Hirshfeld_moment_muB_along_the_top_layer's": 0.74, "change_in_the_work_function_eV": 0.04, "adatom's_rough_share_of_the_motion_along_the_path": 0.46, "atoms_around_the_adatom_A": "Ni 0.00 0.00 0.00; Ni -1.52 -1.52 0.00; Ni 1.97 -0.79 -0.62; Ni -0.79 1.97 -0.62; Ni 0.52 0.52 -2.20; Ni 1.76 1.76 -0.61; Ni -1.95 0.42 -2.07; Ni 0.42 -1.95 -2.07; Ni -3.49 -0.73 -0.62; Ni -0.73 -3.49 -0.62; Ni -2.04 -2.04 -2.20; Ni -3.30 1.77 -0.66; Ni 1.77 -3.30 -0.66; Ni 3.03 0.52 -2.27; Ni 0.52 3.03 -2.27; Cu -0.76 -0.76 -3.94"}}, "clean_surface": {"work_function_eV": {"PBEsol": 5.04, "r²SCAN+rVV10": 5.03, "RPBE": 4.69}, "top_layer's_d_band_centre_from_the_Fermi_level_eV": {"PBEsol": {"Ni": -1.41}}, "largest_Hirshfeld_moment_of_an_atom_muB": {"PBEsol": 0.72, "r²SCAN+rVV10": 0.82, "RPBE": 0.75}}, "free_atom": {"moment_muB": {"PBEsol": 2.0, "r²SCAN+rVV10": 2.0, "RPBE": 2.0}}, "run_times": ["r²SCAN+rVV10 relaxation of a bulk metal in the DFT code (1 atoms): 8 s on 8 vCPUs (AMD EPYC).", "r²SCAN+rVV10 relaxation of a clean slab (96 atoms): 787 s on 16 vCPUs (AMD EPYC).", "PBEsol relaxation of a bulk metal in the DFT code (1 atoms): 7 s on 8 vCPUs (AMD EPYC).", "PBEsol relaxation of a clean slab, 2 runs (96 atoms): 50 to 308 s each on 16 vCPUs (AMD EPYC).", "search for sites and paths on the learned potential PET-OMat-S v1.0.0 (97 atoms): 128 s on 8 vCPUs (AMD EPYC).", "PBEsol single points that steer the search in the DFT code, 3 runs (97 atoms): 597 to 801 s each on 16 vCPUs (AMD EPYC, AMD EPYC 9755).", "search for sites and paths on the learned potential PET-OMat-S v1.0.0, corrected to the DFT points so far, 2 runs (97 atoms): 134 to 232 s each on 8 vCPUs (AMD EPYC, Intel Xeon).", "PBEsol points that settle a minimum, and its search for lower states, in the DFT code (97 atoms): 1,702 s on 16 vCPUs (AMD EPYC 9755).", "PBEsol points that settle a saddle, and its search for lower states, in the DFT code, 2 runs (97 atoms): 907 to 1,080 s each on 16 vCPUs (Intel Xeon, Intel Xeon 6975P-C).", "PBEsol single point of a clean slab, with the search for lower states, in the DFT code (96 atoms): 554 s on 16 vCPUs (Intel Xeon).", "PBEsol states of a free atom in the DFT code (1 atoms): 58 s on 8 vCPUs (AMD EPYC).", "PBEsol single points for the adatom's vibrations in the DFT code, 2 runs (97 atoms): 603 to 2,878 s each on 16 vCPUs (AMD EPYC, Intel Xeon).", "r²SCAN+rVV10 single point of a clean slab, with the search for lower states, in the DFT code (96 atoms): 950 s on 16 vCPUs (AMD EPYC).", "r²SCAN+rVV10 states of a free atom in the DFT code (1 atoms): 150 s on 8 vCPUs (AMD EPYC).", "r²SCAN+rVV10 points that settle a minimum, and its search for lower states, in the DFT code (97 atoms): 4,132 s on 32 vCPUs (AMD EPYC).", "r²SCAN+rVV10 points that settle a saddle, and its search for lower states, in the DFT code, 2 runs (97 atoms): 1,259 to 3,771 s each on 32 vCPUs (AMD EPYC, AMD EPYC 9755).", "RPBE relaxation of a bulk metal in the DFT code (1 atoms): 6 s on 8 vCPUs (AMD EPYC).", "RPBE relaxation of a clean slab, 2 runs (96 atoms): 47 to 335 s each on 16 vCPUs (AMD EPYC).", "RPBE single point of a clean slab, with the search for lower states, in the DFT code (96 atoms): 633 s on 16 vCPUs (AMD EPYC).", "RPBE states of a free atom in the DFT code (1 atoms): 18 s on 8 vCPUs (AMD EPYC).", "RPBE points that settle a minimum, and its search for lower states, in the DFT code (97 atoms): 804 s on 16 vCPUs (AMD EPYC).", "RPBE points that settle a saddle, and its search for lower states, in the DFT code, 2 runs (97 atoms): 664 to 697 s each on 16 vCPUs (AMD EPYC)."]}